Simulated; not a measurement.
{"step": "CHC* → CH* + C*", "face": "Pt(111)", "about": "Part of a network of reactions for the thermal atomic layer deposition of Pt on itself. The slab was cut from the crystal at rev-vdW-DF2's lattice (a = 3.954 Å), and is 6.8 Å thick, with its lowest 50% of atoms held. In rev-vdW-DF2's tests of this slab with Cl, CO and an adatom, a finer k-mesh than the energies' moved an energy of adsorption by up to 0.02 eV (1.5%), a wider cell (where the site was the same) by 0.03 eV (1.7%), and more held layers by 0.04 eV (2.7%), where the percentages are of those energies' mean size.", "method": "Plane-wave PAW DFT in our DFT code. rev-vdW-DF2 made the structures and vibrations, from starts that learned potentials proposed, and r²SCAN+rVV10, optB88-vdW and RPBE are single points on those structures. optB88-vdW is close kin to rev-vdW-DF2, so their agreement shows little, and RPBE has no dispersion, so it binds large fragments too weakly. A star marks what is adsorbed. Each fragment is alone in its cell on a clean face, where a film that grows is crowded and rough. Energies are electronic, with no zero-point energy unless they say so. The slab is Pt76, with its lowest 38 atoms held, in a cell of 1.29 nm² by 22.5 Å, with a dipole correction. Its k-mesh is 2×2 shifted for structures and 3×3 shifted for energies, which are extrapolated from a Gaussian smearing of 0.2 eV. Each energy had a search for lower electronic states. rev-vdW-DF2's also tested for a magnet, and the other methods have spin only where it found one. Wavenumbers are with the slab held still, so by the reduced mass the stretch of a bond to one of its atoms is too low, by up to about half where that atom is much the lighter. Reactants and products are each at their lowest found, and apart, from runs that aren't among those timed here. Atoms count as bonded within 1.22 times the sum of their covalent radii plus 0.1 Å, and hollows of different stacking aren't told apart.", "search": "The learned potential PET-MAD began 18 scans and 40 guesses with the bonds half made, and refined the lowest, which it also tried at 24 other places. Another learned potential climbed from 32 copies of the lowest tops. DFT tried 3 of the lowest paths, and a lower one may exist. Moves between sites and conformers are taken to be faster than the step. One calculator jumped between all these structures, which is the likely cause of any warning on its trajectory's energy.", "known_errors": ["Against 15 barriers of small molecules on Ru, Rh, Ir and NiAl, derived from measurements (three are those of functionals that match molecular beams, one of them RPBE), the mean absolute error was 0.41 eV (46% of the mean size) in rev-vdW-DF2, 0.50 (55%) in r²SCAN+rVV10, 0.35 (39%) in optB88-vdW and 0.16 (18%) in RPBE. On average rev-vdW-DF2 put the 7 from the gas 0.56 eV (77%) too low, the 5 splittings on the surface 0.29 eV (31%) too low and the 3 recombinations 0.28 eV (22%) too high. In rev-vdW-DF2, 29 differences between them of over 0.2 eV (0.87 on average) were 58% off, and 86% had the right sign. So rev-vdW-DF2 missed our pass mark (0.2 eV and 25%, with differences under 50% off and 85% right in sign). RPBE met it. Trends between faces are barely tested. No measured case had a halogen, a precursor or a large ligand, or was on Mo or a silicide.", "A random 162 steps were searched again on PET-MAD alone, about three times as hard and from another seed. In rev-vdW-DF2 its top was over 0.1 eV lower (about 14% of a typical barrier) in 24, and that much higher in 11. Only 10 of the lower ones were converged saddles that lead to the products, and those were at most 0.5 eV lower.", "As a test of the program alone, VASP made r²SCAN+rVV10 single points on the same structures for 1099 steps of smaller fragments without spin. Its barriers differed from our DFT code's by a mean 0.004 eV (0.6% of their mean size), and by at most 0.03."], "outcome": "The top is a saddle that was converged on DFT's forces, with a negative curvature along its mode. DFT relaxations from its two sides gave the structures before and after it. Those could stop at 0.05 eV/Å, so either may be a shelf and no true minimum.", "top_above_the_reactants_eV": {"rev-vdW-DF2": 0.67, "r²SCAN+rVV10": 0.57, "optB88-vdW": 0.76, "RPBE": 0.81, "range": "0.24 eV, 34% of their mean size (0.19 eV without RPBE)"}, "reaction_energy_eV": {"rev-vdW-DF2": -0.85, "r²SCAN+rVV10": -1.0, "optB88-vdW": -0.84, "RPBE": -0.84, "range": "0.16 eV, 18% of their mean size (0.16 eV without RPBE)", "signs": "agree"}, "rates": {"about": "By transition-state theory, at kT/h over the highest in free energy of the top and the two sides, with no tunnelling, diffusion or count of equivalent paths. Where two fragments meet, a constant is per site, and is to be multiplied by both coverages. The adsorbate's atoms vibrate harmonically on a rigid slab, with imaginary modes and those under 50 cm⁻¹ raised to that, which understates the entropy of what is loosely bound.", "°C": [200, 300, 400], "forward": {"rev-vdW-DF2_zero_point_change_to_the_top_eV": -0.01, "rev-vdW-DF2_prefactor_over_the_top_at_300_°C_per_s": "2.2e+12", "log10_rate_constant_per_s": {"rev-vdW-DF2": [5.3, 6.5, 7.4], "r²SCAN+rVV10": [6.3, 7.4, 8.1], "optB88-vdW": [4.4, 5.8, 6.7], "RPBE": [3.9, 5.3, 6.4], "range": [2.4, 2.1, 1.7], "range_without_RPBE": [1.9, 1.6, 1.4]}}, "backward": {"rev-vdW-DF2_zero_point_change_to_the_top_eV": -0.01, "rev-vdW-DF2_prefactor_over_the_top_at_300_°C_per_s": "8.0e+12", "log10_rate_constant_per_s": {"rev-vdW-DF2": [-3.2, -0.4, 1.6], "r²SCAN+rVV10": [-3.8, -0.9, 1.2], "optB88-vdW": [-4.0, -1.0, 1.0], "RPBE": [-4.6, -1.5, 0.6], "range": [1.4, 1.1, 1.0], "range_without_RPBE": [0.8, 0.6, 0.6]}}}, "in_rev-vdW-DF2": {"apart": {"CHC*": "C to 3 Pt; C to 2 Pt", "CH*": "C to 3 Pt", "C*": "C to 3 Pt"}, "along_the_path": {"before": {"eV_against_the_top_on_the_structures_mesh": -0.55, "parting_C1–C2_Å": 1.41, "bonded": "C to 3 Pt; C to 2 Pt"}, "top": {"eV_against_the_top_on_the_structures_mesh": 0.0, "parting_C1–C2_Å": 1.52, "bonded": "C to 4 Pt; C to 3 Pt"}, "after": {"eV_against_the_top_on_the_structures_mesh": -0.64, "parting_C1–C2_Å": 2.65, "bonded": "C to 4 Pt; C to 3 Pt"}}, "at_the_top": {"bonds_to_the_slab_Å": {"C1–Pt(s)": [1.94, 2.0, 2.0, 2.41], "C2–Pt(s)": [2.06, 2.13, 2.13]}, "own_bonds_Å": {"C1–C2": 1.52, "C2–H3": 1.1}, "bader_charge_e": -0.39, "bader_charges_e": {"C1": -0.29, "C2": -0.21, "H3": 0.11}, "work_function_eV": {"clean": 5.95, "with_it": 5.69}, "d_band_centre_of_the_bonded_atoms_when_clean_eV": -2.29, "largest_move_of_a_slab_atom_Å": 0.51, "wavenumbers_cm-1": "175i 392 437 536 603 839 866 962 3029", "structure_Å": "C1 0.00 0.00 0.34; C2 -0.51 -1.18 1.15; H3 -0.51 -1.18 2.25; Pt(s) 0.04 0.08 -2.07; Pt(s) 0.77 1.77 0.15; Pt(s) -1.99 0.04 0.22; Pt(s) 1.39 -1.43 0.22; Pt(s) -1.21 -2.82 0.12"}}, "run_times": ["a search for a fragment's poses with the learned potential PET-MAD (79 atoms): 159 s on 16 vCPUs (Intel Xeon).", "a search for a step's saddles with the learned potential PET-MAD (79 atoms): 1,076 s on 16 vCPUs (Intel Xeon).", "rev-vdW-DF2 search for a saddle and its ends in our DFT code, with the learned potential PET-MAD choosing the steps, 2 runs (79 atoms): 1,081 to 1,299 s each on 16 vCPUs (AMD EPYC, Intel Xeon).", "rev-vdW-DF2 relaxation of a slab in our DFT code (76 atoms): 85 s on 16 vCPUs (Intel Xeon).", "rev-vdW-DF2 single point on a slab in our DFT code, with a search for lower electronic states, 3 runs (76 to 79 atoms): 46 to 772 s each on 16 vCPUs (AMD EPYC, Intel Xeon).", "r²SCAN+rVV10 single point on a slab in our DFT code, with a search for lower electronic states, 2 runs (76 to 79 atoms): 208 to 390 s each on 16 vCPUs (AMD EPYC).", "optB88-vdW single point on a slab in our DFT code, with a search for lower electronic states, 2 runs (76 to 79 atoms): 71 to 102 s each on 16 vCPUs (AMD EPYC).", "RPBE single point on a slab in our DFT code, with a search for lower electronic states, 2 runs (76 to 79 atoms): 78 to 120 s each on 16 vCPUs (AMD EPYC, Intel Xeon).", "searches for saddles and their ends with a learned potential, and not DFT (79 atoms): 20 s on one shared H100.", "rev-vdW-DF2 force constants of an adsorbate by finite differences in our DFT code (79 atoms): 445 s on 16 vCPUs (AMD EPYC)."]}